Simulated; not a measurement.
{"material": "amorphous Zr₆₃Hf₃₇ oxide", "nominal_atomic_percent": {"Hf": 12.33, "O": 66.67, "Zr": 21.0}, "how_its_cells_were_made": "The learned potential PET-MAD-S 1.6 cooled 6 melts of about 100 atoms (starting temperature 4000 to 4500 K) at 89 to 98 K/ps, with its pressure corrected to DFT's, to 45% of their starting temperature, and then to 300 K in a few ps. VASP, in r²SCAN+rVV10 without spin, then relaxed each glass's atoms and volume at 0 K. Springs kept the hot anions from pairing. So fast a quench leaves more disorder than a real glass has, and the composition may really crystallise or unmix.", "cell": "Number 3 of 6. One cell's values scatter about the glass's.", "atoms_in_the_cell": {"Hf": 12, "O": 66, "Zr": 21}, "structure": {"method": "A learned potential's quench, last relaxed in r²SCAN+rVV10 by our DFT code.", "cubic_cell_side_angstrom": 10.632, "positions_angstrom": {"Hf": [[6.23, 4.08, 9.65], [8.43, 3.17, 1.31], [8.68, 1.02, 8.97], [8.35, 0.21, 3.48], [10.42, 0.15, 0.97], [10.5, 8.29, 9.43], [3.03, 1.18, 6.27], [2.83, 6.33, 3.17], [2.46, 9.92, 3.72], [5.4, 8.61, 2.62], [4.67, 6.6, 0.38], [5.27, 1.09, 8.92]], "O": [[10.2, 0.65, 7.63], [9.0, 6.24, 6.84], [7.06, 0.1, 8.14], [9.99, 7.6, 0.88], [3.73, 5.13, 1.76], [4.35, 9.99, 9.69], [2.39, 7.43, 7.29], [9.64, 3.75, 2.8], [6.94, 2.12, 9.77], [6.79, 0.52, 4.94], [0.86, 6.39, 9.74], [0.92, 8.8, 4.54], [6.01, 6.41, 2.1], [9.15, 9.42, 4.67], [5.29, 3.08, 8.07], [1.16, 3.87, 1.29], [9.82, 2.88, 8.7], [7.39, 5.11, 4.12], [2.82, 0.93, 8.34], [4.48, 5.53, 4.36], [4.01, 10.22, 2.21], [1.69, 9.25, 9.79], [2.32, 1.7, 2.04], [2.09, 10.0, 6.47], [9.31, 1.36, 5.0], [7.55, 2.13, 2.82], [7.56, 8.28, 6.72], [3.65, 7.68, 1.76], [8.2, 7.45, 2.85], [6.48, 10.36, 2.62], [0.86, 5.26, 7.27], [4.28, 4.76, 10.01], [9.54, 10.03, 9.89], [10.54, 8.54, 7.43], [6.14, 8.25, 4.56], [4.08, 1.75, 10.55], [9.2, 1.68, 0.25], [10.08, 1.21, 2.6], [4.65, 2.82, 2.34], [10.15, 3.89, 5.43], [2.02, 4.11, 3.79], [1.41, 0.93, 4.58], [6.01, 3.06, 4.5], [2.09, 6.29, 5.12], [8.9, 5.16, 0.64], [4.01, 0.36, 4.6], [6.05, 6.03, 6.5], [1.49, 2.53, 6.76], [6.17, 8.37, 0.75], [6.61, 4.01, 1.05], [6.4, 6.24, 9.93], [4.84, 0.53, 7.03], [9.85, 6.84, 4.58], [0.98, 6.57, 2.49], [3.76, 3.0, 5.67], [3.65, 5.16, 6.99], [1.26, 1.1, 10.49], [9.08, 9.65, 2.0], [7.69, 3.46, 6.43], [1.32, 9.75, 1.97], [8.56, 7.59, 9.48], [3.57, 8.16, 4.17], [4.76, 8.55, 7.06], [3.6, 7.26, 9.47], [2.05, 3.75, 9.45], [7.74, 4.76, 8.54]], "Zr": [[2.58, 5.66, 8.7], [0.85, 2.64, 3.07], [4.11, 7.01, 5.92], [6.3, 9.81, 6.32], [10.59, 10.49, 5.83], [2.96, 0.0, 0.47], [8.4, 3.19, 4.56], [3.05, 9.2, 8.21], [10.19, 8.16, 3.01], [3.14, 3.28, 0.88], [7.81, 7.15, 0.84], [5.52, 3.99, 6.26], [2.08, 4.23, 5.77], [5.65, 4.55, 2.94], [7.79, 6.97, 4.88], [0.45, 7.07, 6.18], [5.39, 1.26, 3.43], [0.19, 5.62, 0.86], [9.41, 4.26, 7.28], [7.39, 6.78, 8.09], [1.16, 2.12, 8.74]]}}, "density": {"method": "The volume that VASP's r²SCAN+rVV10 gave after the learned potential's quench.", "known_error": "It was 4% from the measured density (root mean square) in 45 oxide glasses and dense films.", "g_per_cm3": 7.07}, "thermal_conductivity": {"method": "Calculated by the harmonic theory of Allen and Feldman, in r²SCAN+rVV10 without spin, by our plane-wave PAW DFT code. That relaxed the cell's atoms again at its volume, to 0.003 eV/Å, and found its force constants by perturbation theory, at 500 eV and Γ. They were interpolated to 4×4×4 wavevectors, with the long-ranged forces of the Born charges. A mode's diffusivity sums its couplings to the others by the heat flux, and we gave that sum's delta function a Gaussian's standard deviation of 1.2 meV, which is four spacings of the lower half of the modes. The modes have Bose–Einstein statistics, and the structure is frozen at every temperature. Anharmonicity, the long free paths of sound waves, any electrons' heat and a film's interfaces are left out.", "known_error": "It usually reads low, and it failed its check on films. For about 55 bulk oxide glasses at room temperature, it gave a median 0.8 of the measured value, and 0.65 to 1.1 for eight in ten. About a quarter of those were measured as diffusivities, which we multiplied by our own heat capacities. For 19 oxide and nitride films the median was 0.8 too, but that range was 0.5 to 1.6, and it predicted the changes between one laboratory's films no better than assuming none. In–Zn and In–Ga–Zn oxides read 0.45 to 0.75, and no oxide of Hf or Zr could be checked. Other temperatures are nearly unchecked, and the cold values can be much lower still, as Si₃N₄'s was at 100 K.", "at_300_k_w_per_m_k": 0.975, "along_x_y_and_z_at_300_k_w_per_m_k": [0.958, 0.968, 1.0], "by_temperature_w_per_m_k": {"100 K": 0.456, "150 K": 0.653, "200 K": 0.799, "250 K": 0.902, "300 K": 0.975, "400 K": 1.07, "500 K": 1.11, "600 K": 1.14}}, "dielectric_response": {"method": "Perturbation theory in r²SCAN+rVV10 by our DFT code, on a shifted 2×2×2 mesh, with the ions' part from the harmonic modes at Γ. One soft mode can dominate that part in a cell.", "known_error": "These weren't themselves checked against measurements. In 356 oxide cells both constants were a median 2% above those of a method in VASP, whose static constant erred by about 25% against measured oxides. That one was 1.6 to 1.8 times too high for five of nine films with much La or Zr, and only 0.4 to 0.6 of the four highest measured constants, those of Nb₂O₅, SrTa₂O₆, LaLuO₃ and a bismuth borate.", "electronic_dielectric_constant": 4.7, "static_dielectric_constant": 22.1, "mean_born_charges_e": {"Hf": 5.05, "O": -2.56, "Zr": 5.16}}, "run_times": ["r²SCAN+rVV10 relaxation, perturbation theory with a field and Allen–Feldman sums in our DFT code (99 atoms): 634 s on 16 vCPUs (AMD EPYC)."]}